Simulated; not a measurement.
{"formula": "LaRu2Al2B", "space_group": "P4/mmm", "property": "Raman spectrum", "method": {"name": "harmonic modes at Γ, from force constants by perturbation theory in r²SCAN", "program": "The DFT code, with our own scripts for the modes and their symmetries", "known_error": "In our tests on 8 metals, half of 23 measured Raman lines were met within 2.1%, but three were 13 to 15% off."}, "notes": ["The lines' areas aren't calculated.", "The k-points can move a metal's low modes far: in our tests a denser mesh raised one by half in one metal, and made a large imaginary one real in another."], "caution": "Some of these results are doubtful; see the notes after them.", "structure": {"cell": {"a": 4.213, "c": 5.68}, "sites": [["La", "1a", 0, 0, 0], ["Ru", "2e", 0, 0.5, 0.5], ["Al", "2h", 0.5, 0.5, 0.2498], ["B", "1b", 0, 0, 0.5]], "relaxed_in": "r²SCAN", "starting_structure": "a measured one from the Crystallography Open Database"}, "values": {"lines_allowed_by_symmetry": 2, "strongest_line_cm-1": null, "strongest_line_percent_of_area": null, "strongest_line_efficiency_1e-9_per_cm_per_sr": null, "total_efficiency_1e-9_per_cm_per_sr": null, "lines": [{"frequency_cm-1": 296, "symmetry": "Eg", "kinetic_energy_and_motion": "Al 100%"}, {"frequency_cm-1": 382, "symmetry": "A1g", "kinetic_energy_and_motion": "Al 100%"}], "optical_modes_by_where_symmetry_allows_them": {"Raman": "A1g + Eg", "infrared": "3A2u + 4Eu", "neither Raman nor infrared": "B2u"}}, "ground_state": {"method": "r²SCAN", "program": "dft", "energy_above_hull_meV_per_atom": 0, "magnetic_order": "none"}, "notes_on_the_results": {"notes": ["In r²SCAN the crystal has no gap, so any laser would be in resonance.", "A separate calculation of its harmonic spectrum, by frozen waves, found no imaginary mode at its own wavevectors."]}, "run_times": {"this_property": ["r²SCAN DFPT Γ-point phonons with their ground state (6 atoms, 864 k-points): 3.7 min on 16 vCPUs (Intel Xeon)."]}}